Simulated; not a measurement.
{"formula": "U2Ir2Sn", "space_group": "P4/mbm", "property": "surface energy and work function", "of": {"face": "(2 0 1)", "termination": "Ir, with U at 0.29 Å beneath it as cut"}, "method": {"name": "r²SCAN on a slab", "program": "dft", "known_error": "In our r²SCAN tests on four faces of Fe and Ni, work functions were 0.25 to 1.0 eV too low, and Fe's mean surface energy matched measurement; other magnets' are untested."}, "notes": ["The slab was started in the crystal's magnetic order, and no other was tried at the face.", "Its f electrons can settle in other orbitals than the crystal's, which isn't checked directly. In our tests that moved a metal's surface energy by about 0.1 J/m², and made an oxide's far too high.", "The surface stress is rough: in our test on one face of a metal, it went from 0.8 to 1.9 N/m with the mesh and the thickness.", "The moments are sizes, for each element's outermost atoms, however deep those lie. Each is within a sphere whose radius is about 0.4 of its atom's shortest bond, so a change in that bond at the face changes the value by that alone.", "The slab is bare and stoichiometric. A learned potential (PET-OMat) chose its cut and starting positions, from which r²SCAN relaxed it. A reconstruction may have been missed, and no other thickness was tried.", "The values leave out spin–orbit coupling.", "The remaining notes are on the crystal's structure and ground state.", "A partly filled 5f shell has several states in r²SCAN, and a calculation can end in one that is up to 0.1 eV per atom above the lowest, with another gap and another ranking of the magnetic orders. In our tests, r²SCAN's volumes for metals with moments on uranium ran from 4% too small to 7% too large.", "DFT can miss strong correlation in the 5f bands of uranium, so the real states at the Fermi level may be quite different.", "r²SCAN can give a metal moments that are too large, or that the real one lacks, and can choose the wrong order."], "caution": "The crystal's structure or ground state is in some doubt; see the notes after the results.", "structure": {"cell": {"a": 7.654, "c": 3.615}, "sites": [["U", "4g", 0.1697, 0.6697, 0], ["Ir", "4h", 0.3649, 0.8649, 0.5], ["Sn", "2b", 0, 0, 0.5]], "relaxed_in": "r²SCAN", "starting_structure": "a calculated one from the Materials Project", "slab": {"atoms": 80, "thickness_A": 10.5, "surface_cell": {"a": 13.02, "b": 13.02, "gamma": 72.0}}}, "values": {"surface_energy_J_per_m2": 1.25, "work_function_eV": 3.4, "tensile_surface_stress_averaged_over_directions_N_per_m": 1.3, "outer_atoms_move_out_from_slab_middle_A": {"Ir": -0.39}, "moment_within_spheres_of_topmost_atoms_μB": {"U": 2.2}, "their_moment_within_spheres_in_the_crystal_μB": {"U": 1.77}}, "ground_state": {"method": "r²SCAN", "program": "dft", "energy_above_hull_meV_per_atom": 21, "magnetic_order": "antiferromagnetic"}, "notes_on_the_results": {"notes": ["The cut breaks 14.9 U–Ir (2.78 to 2.97 Å), 9.9 U–Sn (3.36 to 3.37 Å), 7.4 U–U (3.61 to 3.67 Å), 5.0 Ir–Sn (2.97 to 2.99 Å) and 2.5 Sn–Sn (3.61 Å) bonds per nm², for the two new faces together.", "The remaining notes are on the crystal's structure and ground state.", "The ground state's moments on uranium are the spins alone, without the orbital moments that spin–orbit coupling brings. The real moments on uranium, and their order, may be quite different, and in many such metals they vanish.", "In its magnetic order, a distortion shifts atoms by up to 0.01 Å, which is averaged out in the structure that is given."]}, "run_times": {"this_property": ["The learned potential PET-OMat, first guess at the structure, which DFT may not use (20 atoms): 12 s on 4 vCPUs (AMD EPYC).", "The learned potential PET-OMat, screening and relaxations of candidate slabs, 3 runs (at most 96 atoms): from 76 s (1 face) to 2.8 min (7 faces) on 16 vCPUs, summing to 5.8 min.", "r²SCAN relaxation in a fixed cell, 4 runs (spin-polarised, cell with vacuum): from 5.5 min (40 atoms, 25 k-points, 5 steps) to 20 min (80 atoms, 9 k-points, 9 steps) on 16 vCPUs, summing to 46 min.", "r²SCAN single point, 7 runs (spin-polarised): from 6.0 min (20 atoms, 625 k-points) to 14 min (40 atoms, 288 k-points) on 16 vCPUs, summing to 74 min.", "r²SCAN relaxation in a fixed cell, with its SCF unconverged, 2 runs (40 atoms, 20 k-points, spin-polarised, cell with vacuum): 31 to 38 min each on 16 vCPUs (AMD EPYC).", "r²SCAN relaxation in a fixed cell, unfinished, 2 runs (40 atoms, 20 k-points, spin-polarised, cell with vacuum): 7.5 h each on 32 vCPUs.", "Together these used 532 vCPU-hours.", "These runs were for 6 cuts of its faces together."]}}